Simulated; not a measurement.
{"formula": "ZrGe2", "space_group": "Fddd", "property": "electric field gradients and quadrupole couplings", "method": {"name": "r²SCAN", "program": "dft", "known_error": "In our tests on 74 crystals, 83 quadrupole couplings of various elements lay typically 10% from the measured ones, and within 25% four times in five, though small ones can be far off."}, "notes": ["The gradients are for atoms at rest. Vzz is the tensor's principal value of largest size. A coupling is the size of eQVzz/h, for the isotope's tabulated quadrupole moment Q (Stone, IAEA, INDC(NDS)-0833, 2021)."], "caution": "Some of these results are doubtful; see the notes after them.", "structure": {"origin_choice": 2, "cell": {"a": 5.27, "b": 8.995, "c": 9.16}, "sites": [["Zr", "8a", 0.125, 0.125, 0.125], ["Ge", "16f", 0.125, 0.4642, 0.125]], "relaxed_in": "r²SCAN", "starting_structure": "a calculated one from the Alexandria database"}, "values": {"sites": {"Zr": {"Vzz_1e21_V_per_m2": -3.3, "asymmetry": 0.41, "isotope": "91Zr", "quadrupole_coupling_size_MHz": 14.1, "highest_NQR_line_MHz": 4.09}, "Ge": {"Vzz_1e21_V_per_m2": -12.0, "asymmetry": 0.42, "Vzz_axis": "at 72° to its shortest bond (to Ge)", "isotope": "73Ge", "quadrupole_coupling_size_MHz": 56.9, "highest_NQR_line_MHz": 9.35}}}, "ground_state": {"method": "r²SCAN", "program": "dft", "energy_above_hull_meV_per_atom": 90, "magnetic_order": "none"}, "notes_on_the_results": {"notes": ["By Löwdin's projections, Ge's p orbital along the axis of Vzz holds 1.04 electrons, and the two across it 0.85 each on average. These counts move charge from anions to cations, so they compare only between sites with like neighbours, and to about 0.03 electron. In our tests an imbalance of under 0.2 electron followed the gradient poorly.", "At Zr, a coarser mesh of k-points may change the gradient by up to a quarter, or by 0.04 × 10²¹ V/m² where it is small.", "The remaining notes are on the crystal's structure and ground state.", "The crystal lies 90 meV per atom above another structure of this formula, a measured one (COD 2310672) in space group Cmcm."]}, "run_times": {"this_property": ["r²SCAN single point with electric field gradients (6 atoms, 16×16×16 k-mesh): 15 s on 16 vCPUs (AMD EPYC).", "r²SCAN single point with electric field gradients (6 atoms, 12×12×12 k-mesh): 27 s on 4 vCPUs (AMD EPYC).", "r²SCAN single point (6 atoms, 864 k-points): 21 s on 4 vCPUs (AMD EPYC).", "Together these used 7.2 vCPU-minutes."]}}